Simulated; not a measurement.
{"formula": "VO2", "space_group": "P-1", "property": "phonon spectrum", "method": {"name": "harmonic phonons by finite displacements in r²SCAN+U", "program": "The DFT code for the forces and phonopy 4.13 for the interpolation, with our own scripts for the force constants and sums", "known_error": "In our tests of r²SCAN on magnetic insulators, mostly with a U, the highest optical frequency at Γ, without any longitudinal shift, was typically 1% from the measured one and at worst 35% (17 crystals), and the entropy, which lacks the spins' part, up to 22% too low (4)."}, "notes": ["The force constants are from frozen waves at 8 distinct wavevectors, on a superlattice that is at least 10 Å across.", "The LO–TO splitting is from Born charges and ε∞ found by perturbation theory with PBEsol+U, on the crystal as relaxed in PBEsol+U, with a U of 2.4 eV on V, so the longitudinal modes and the highest frequency are less sure than the rest.", "The sums over the modes are given whether or not the crystal survives to each temperature, and leave out anharmonicity, thermal expansion and the spins' part.", "An instability between the calculated wavevectors could be missed, as could a weak one to a uniform strain.", "The Debye temperature is that of a Debye spectrum with the same mean frequency, and can lie far from the usual one, which rests on the sound waves.", "The dispersion's lines are in the reciprocal axes of the conventional cell, and run from Γ up to the wave that doubles the primitive cell. A point with * is interpolated, which is least sure for the lowest branches, and can make a real mode imaginary. At ζ = 0 the longitudinal modes have their shift for that direction.", "Wavevectors q are in the reciprocal axes of the conventional cell.", "The remaining notes are on the crystal's structure and ground state.", "r²SCAN+U can choose the wrong magnetic order, or give one to a crystal that really has none.", "A U can give moments to a compound with one d electron that really has none, as it does the metal SrVO₃, and VO₂, whose ions really pair."], "caution": "The crystal's structure or ground state is in some doubt; see the notes after the results.", "values": {"has_imaginary_modes": false, "highest_frequency_cm-1": 872, "optical_frequencies_at_gamma_cm-1": [112, 125, 149, 174, 181, 210, 214, 228, 236, 263, 278, 280, 294, 295, 310, 318, 325, 336, 363, 387, 389, 396, 407, 432, 440, 476, 481, 501, 521, 538, 539, 552, 564, 587, 604, 619, 646, 656, 697, 761, 781, 854], "frequencies_at_zone_boundary_cm-1": {"q = (0, 0, 1/2)": [69, 90, 109, 123, 140, 149, 160, 189, 196, 205, 212, 229, 247, 254, 281, 289, 319, 327, 331, 343, 371, 372, 375, 383, 384, 405, 440, 462, 484, 496, 521, 530, 536, 543, 574, 583, 596, 612, 620, 644, 658, 732, 771, 840, 845], "q = (1/2, 0, 1/2)": [77, 98, 134, 144, 154, 163, 178, 184, 193, 218, 226, 249, 267, 268, 291, 299, 299, 310, 325, 336, 356, 361, 362, 367, 384, 406, 413, 444, 459, 482, 506, 530, 548, 556, 576, 578, 600, 631, 632, 643, 681, 714, 729, 825, 841], "q = (0, 1/2, 1/2)": [82, 109, 113, 132, 159, 169, 182, 213, 222, 227, 233, 243, 259, 264, 279, 293, 301, 308, 321, 328, 336, 349, 362, 377, 385, 412, 420, 442, 466, 466, 491, 525, 529, 566, 569, 587, 591, 613, 650, 664, 696, 700, 768, 777, 870], "q = (0, 1/2, 0)": [91, 112, 121, 137, 161, 176, 199, 208, 212, 229, 254, 261, 263, 268, 271, 279, 294, 301, 308, 321, 340, 354, 354, 384, 393, 402, 437, 452, 463, 482, 494, 527, 541, 549, 563, 580, 588, 608, 626, 686, 699, 721, 730, 840, 846], "q = (1/2, 0, 0)": [94, 97, 114, 136, 150, 179, 179, 185, 199, 226, 239, 263, 266, 274, 276, 284, 288, 307, 324, 347, 352, 362, 362, 368, 389, 400, 421, 450, 454, 478, 507, 525, 532, 563, 569, 571, 591, 617, 643, 645, 677, 744, 776, 794, 840], "q = (1/2, 1/2, 0)": [115, 126, 137, 142, 150, 152, 173, 177, 212, 219, 250, 254, 257, 278, 284, 294, 303, 316, 320, 334, 337, 352, 376, 383, 400, 406, 414, 454, 468, 483, 489, 533, 539, 547, 560, 567, 587, 600, 632, 676, 686, 728, 752, 810, 845], "q = (1/2, 1/2, 1/2)": [117, 128, 133, 142, 146, 177, 178, 203, 223, 227, 241, 247, 260, 268, 269, 278, 305, 312, 320, 325, 352, 356, 365, 368, 380, 404, 415, 460, 475, 484, 488, 527, 547, 558, 564, 573, 592, 608, 612, 637, 700, 734, 771, 811, 846]}, "dispersion_cm-1": {"(ζ, 0, 0)": {"ζ = 0": [0, 0, 0, 112, 126, 165, 174, 182, 210, 216, 228, 263, 273, 278, 281, 295, 310, 312, 318, 327, 337, 369, 387, 396, 404, 407, 433, 440, 480, 481, 501, 523, 538, 552, 564, 587, 594, 619, 646, 655, 667, 734, 761, 786, 854], "ζ = 1/4*": [68, 72, 102, 113, 150, 173, 175, 192, 202, 220, 227, 250, 253, 262, 276, 300, 312, 316, 327, 343, 347, 362, 370, 382, 385, 410, 415, 451, 469, 476, 506, 522, 536, 562, 570, 578, 589, 627, 632, 657, 669, 738, 770, 790, 848], "ζ = 1/2": [94, 97, 114, 136, 150, 179, 179, 185, 199, 226, 239, 263, 266, 274, 276, 284, 288, 307, 324, 347, 352, 362, 362, 368, 389, 400, 421, 450, 454, 478, 507, 525, 532, 563, 569, 571, 591, 617, 643, 645, 677, 744, 776, 794, 840]}, "(0, ζ, 0)": {"ζ = 0": [0, 0, 0, 112, 125, 174, 181, 189, 210, 215, 228, 238, 263, 278, 286, 295, 298, 310, 318, 332, 340, 364, 387, 389, 398, 407, 440, 440, 476, 481, 501, 529, 538, 545, 564, 579, 587, 619, 646, 655, 657, 760, 761, 810, 854], "ζ = 1/4*": [63, 73, 104, 121, 156, 166, 178, 196, 206, 222, 240, 245, 264, 266, 280, 294, 297, 305, 316, 336, 346, 359, 364, 383, 393, 409, 432, 453, 472, 474, 498, 529, 537, 553, 564, 582, 587, 605, 631, 674, 679, 740, 750, 823, 853], "ζ = 1/2": [91, 112, 121, 137, 161, 176, 199, 208, 212, 229, 254, 261, 263, 268, 271, 279, 294, 301, 308, 321, 340, 354, 354, 384, 393, 402, 437, 452, 463, 482, 494, 527, 541, 549, 563, 580, 588, 608, 626, 686, 699, 721, 730, 840, 846]}, "(0, 0, ζ)": {"ζ = 0": [0, 0, 0, 112, 125, 174, 180, 189, 210, 228, 229, 236, 263, 278, 280, 295, 295, 310, 318, 330, 345, 363, 387, 393, 399, 407, 440, 472, 481, 501, 511, 523, 538, 550, 564, 582, 587, 615, 619, 646, 660, 759, 761, 812, 854], "ζ = 1/4*": [46, 61, 90, 111, 133, 158, 165, 187, 190, 218, 236, 240, 250, 267, 280, 291, 314, 315, 328, 331, 356, 366, 384, 389, 393, 407, 439, 465, 484, 498, 515, 526, 537, 547, 570, 585, 587, 612, 622, 645, 658, 743, 767, 825, 852], "ζ = 1/2": [69, 90, 109, 123, 140, 149, 160, 189, 196, 205, 212, 229, 247, 254, 281, 289, 319, 327, 331, 343, 371, 372, 375, 383, 384, 405, 440, 462, 484, 496, 521, 530, 536, 543, 574, 583, 596, 612, 620, 644, 658, 732, 771, 840, 845]}}, "density_of_states": {"bin_width_cm-1": 50, "percent_of_modes": [0, 3, 7, 8, 8, 10, 10, 9, 6, 7, 6, 8, 5, 4, 3, 2, 3, 1]}, "mean_frequency_cm-1": 401, "mean_frequency_by_element_cm-1": {"V": 309, "O": 447}, "debye_temperature_of_the_mean_frequency_K": 770, "widest_gap_cm-1": 0, "zero_point_energy_meV_per_atom": 74.6, "vibrational_free_energy_meV_per_atom": {"50 K": 75, "100 K": 74, "200 K": 67, "298 K": 54, "600 K": -21, "1000 K": -176}, "vibrational_entropy_J_per_K_mol_atoms": {"50 K": 0.6, "100 K": 3.1, "200 K": 9.8, "298 K": 16.2, "600 K": 30.7, "1000 K": 42.7}, "isochoric_heat_capacity_J_per_K_mol_atoms": {"50 K": 1.7, "100 K": 6.0, "200 K": 13.7, "298 K": 18.1, "600 K": 22.8, "1000 K": 24.1}, "isochoric_specific_heat_at_298_K_J_per_g_K": 0.654, "mean_on_site_force_constant_N_per_m": {"V": 379, "O": 225}, "rms_displacement_along_one_axis_at_298_K_Å": {"V": 0.068, "O": 0.082}, "rms_displacement_along_one_axis_at_0_K_Å": {"V": 0.039, "O": 0.056}, "rms_displacement_by_axis_at_298_K_Å": {"V": {"a": 0.067, "b": 0.068, "c": 0.067}, "O": {"a": 0.082, "b": 0.082, "c": 0.083}}}, "measured": ["Measured on VO2 (semiconducting (low-temperature), P21/c): Debye temperature 750 K (150 to 300 K, calorimetric, heat capacity).", "Measured on VO2 (phase not stated): Debye temperature 750 K (150 to 300 K, calorimetric, heat capacity).", "Measured on VO2 (phase not stated): Debye temperature 700 K (powder, calorimetric, from heat capacity at 150 K, insulating phase).", "Measured on V2O4 (P21/c): heat capacity 118 J/(mol K) (298 K).", "Measured on V2O4 (P21/c): heat capacity 28.3 cal/(mol K) (298 K).", "Measured on V2O4 (α, P21/c): heat capacity 27.96 cal/(mol K) (298 K).", "Measured on VO2 (low-temperature phase, P21/c): highest zone-centre phonon 710 cm⁻¹ (infrared-active, E perpendicular to a_m, infrared spectroscopy).", "Measured on VO2 (alpha, monoclinic, P21/c): standard entropy 51.5 J/(mol K), or 17.2 J/(K·mol of atoms) (298 K).", "Measured on VO2 (alpha, monoclinic, P21/c): standard entropy 51.5 J/(mol K) (298 K).", "Measured on VO2 (α): standard entropy 12.32 cal/(mol K) (298 K)."], "structure": {"cell": {"a": 5.208, "b": 5.362, "c": 7.161, "alpha": 81.48, "beta": 69.97, "gamma": 63.04}, "sites": [["V", "1a", 0, 0, 0], ["V", "2i", 0.2098, 0.5049, 0.6192], ["V", "2i", 0.4094, 0.0164, 0.2268], ["O", "2i", 0.0603, 0.7401, 0.8109], ["O", "2i", 0.1911, 0.1804, 0.777], ["O", "2i", 0.2229, 0.2995, 0.3925], ["O", "2i", 0.3792, 0.7168, 0.4096], ["O", "2i", 0.3921, 0.8261, 0.0184]], "relaxed_in": "r²SCAN+U (U = 1 eV on V)", "starting_structure": "a calculated one from the Alexandria database"}, "ground_state": {"method": "r²SCAN+U", "program": "dft", "energy_above_hull_meV_per_atom": 51, "magnetic_order": "ferromagnetic"}, "notes_on_the_results": {"notes": ["The optical frequencies at Γ are without the shift of the longitudinal modes, which takes none above the highest.", "The zone's boundary is listed only where a wave doubles the cell. The softest mode there has 77% of its kinetic energy on V and 23% on O. V moves furthest.", "The spectrum has no gap wider than 6 cm⁻¹.", "The forces are those of its calculated ferromagnetic order at 0 K.", "The remaining notes are on the crystal's structure and ground state.", "The crystal lies 51 meV per atom above another structure of this formula, one from our own calculations in space group P2_1/c.", "Another structure of this formula, a measured one (COD 3000344) in space group P2_1/c, lies 42 meV per atom below the crystal."]}, "run_times": {"this_property": ["r²SCAN+U single point, 217 runs (spin-polarised): from 44 s (15 atoms, 384 k-points) to 4.1 min (30 atoms, 192 k-points) on 16 vCPUs, summing to 8.4 h.", "PBEsol+U single point, 4 runs (15 atoms, spin-polarised): from 8 s (32 k-points, light settings) to 16 s (60 k-points) on 4 vCPUs (AMD EPYC), summing to 47 s.", "PBEsol+U single point, 2 runs (15 atoms, spin-polarised): 17 s (256 k-points) and 20 s (245 k-points) on 16 vCPUs (AMD EPYC).", "PBEsol+U search for the lowest filling of the orbitals, 2 runs (15 atoms, 18 k-points, spin-polarised, light settings): 8 to 41 s each on 4 vCPUs (AMD EPYC).", "PBEsol+U relaxation (15 atoms, 120 k-points, spin-polarised, 8 steps): 24 s on 16 vCPUs (AMD EPYC).", "PBEsol+U single point with band energies, 3 runs (15 atoms, 245 k-points, spin-polarised): from 23 s (bands at 37 k-points) to 28 s (bands at 437 k-points) on 16 vCPUs (AMD EPYC), summing to 75 s.", "PBEsol+U DFPT permittivity and Born charges with their ground state (15 atoms, 245 k-points, further k-points of its own for the field's response, spin-polarised): 2.3 min on 16 vCPUs (AMD EPYC).", "phonopy, phonon spectrum and thermal properties from given force constants (15 atoms): 8 s on 4 vCPUs (AMD EPYC).", "phonopy, phonon density of states from given force constants (15 atoms): 4 s on 4 vCPUs (AMD EPYC).", "phonopy, phonon dispersion from given force constants (15 atoms): 1 s on 4 vCPUs (AMD EPYC).", "Together these used 136 vCPU-hours."]}}